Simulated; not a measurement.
{"formula": "Sr5(AsO4)3(O2)", "space_group": "P6_3/m", "property": "electric field gradients and quadrupole couplings", "method": {"name": "r²SCAN", "program": "dft", "known_error": "In our tests on 74 crystals, none a known magnet or with a U, 83 quadrupole couplings lay typically 10% from the measured ones, but small ones can be far off, and in four salts with nearly degenerate d orbitals Fe's Mössbauer splittings were mostly 1.6 to 3 times too large."}, "notes": ["The gradients are for atoms at rest. Vzz is the tensor's principal value of largest size. A coupling is the size of eQVzz/h, for the isotope's tabulated quadrupole moment Q (Stone, IAEA, INDC(NDS)-0833, 2021). A site's number counts its element's sites in the structure's order.", "The gradients are those of the magnetic state, whose order, uneven filling of the orbitals or slight distortion can give a site a gradient or an asymmetry that the structure's symmetry forbids. Where it makes a site's atoms differ, the largest is given. An NQR line leaves out the hyperfine field of that order, which would split it.", "The remaining notes are on the crystal's structure and ground state.", "r²SCAN can give a metal moments that are too large, or that the real one lacks, and can choose the wrong order."], "caution": "The crystal's structure or ground state is in some doubt; see the notes after the results.", "values": {"sites": {"Sr1": {"Vzz_1e21_V_per_m2": -4.46, "asymmetry": 0.0, "isotope": "87Sr", "quadrupole_coupling_size_MHz": 32.9, "highest_NQR_line_MHz": 5.48}, "Sr2": {"Vzz_1e21_V_per_m2": -5.58, "asymmetry": 0.18, "isotope": "87Sr", "quadrupole_coupling_size_MHz": 41.1, "highest_NQR_line_MHz": 6.84}, "As": {"Vzz_1e21_V_per_m2": 0.91, "asymmetry": 0.4, "Vzz_axis": "at right angles to c", "isotope": "75As", "quadrupole_coupling_size_MHz": 6.81, "highest_NQR_line_MHz": 3.5}, "O1": {"Vzz_1e21_V_per_m2": 22.1, "asymmetry": 0.0, "isotope": "17O", "quadrupole_coupling_size_MHz": 13.7, "highest_NQR_line_MHz": 4.11}, "O2": {"Vzz_1e21_V_per_m2": 12.2, "asymmetry": 0.13, "isotope": "17O", "quadrupole_coupling_size_MHz": 7.58, "highest_NQR_line_MHz": 2.27}, "O3": {"Vzz_1e21_V_per_m2": 11.5, "asymmetry": 0.04, "isotope": "17O", "quadrupole_coupling_size_MHz": 7.14, "highest_NQR_line_MHz": 2.14}, "O4": {"Vzz_1e21_V_per_m2": 11.8, "asymmetry": 0.12, "isotope": "17O", "quadrupole_coupling_size_MHz": 7.3, "highest_NQR_line_MHz": 2.19}}}, "structure": {"cell": {"a": 10.071, "c": 7.369}, "sites": [["Sr", "4f", "1/3", "2/3", 0.0012], ["Sr", "6h", 0.0071, 0.2507, 0.25], ["As", "6h", 0.4024, 0.3705, 0.25], ["O", "4e", 0, 0, 0.0899], ["O", "6h", 0.1604, 0.675, 0.25], ["O", "6h", 0.5286, 0.1253, 0.25], ["O", "12i", 0.0932, 0.3481, 0.5662]], "relaxed_in": "r²SCAN", "starting_structure": "a guess, made by putting other elements into another crystal's structure, and relaxing or resizing it with learned potentials"}, "ground_state": {"method": "r²SCAN", "program": "dft", "energy_above_hull_meV_per_atom": 0, "magnetic_order": "ferromagnetic", "kind_of_order_is_decided_in_this_method": false}, "notes_on_the_results": {"notes": ["By Löwdin's projections, As's p orbital along the axis of Vzz holds 0.69 electrons, and the two across it 0.67 each on average. These counts move charge from anions to cations, so they compare only between sites with like neighbours, and to about 0.03 electron. In our tests an imbalance of under 0.2 electron followed the gradient poorly.", "The remaining notes are on the crystal's structure and ground state.", "The magnetic order is undecided, since the lowest states are too close to rank with confidence.", "The crystal's O₂ or O₃ groups have unpaired electrons, which r²SCAN spreads into a band. The superoxides of K, Rb and Cs are really insulators (Kováčik et al., 2012, arXiv:1206.1423), and this crystal may well be one too."]}, "run_times": {"this_property": ["r²SCAN single point with electric field gradients (44 atoms, 80 k-points, spin-polarised): 41 s on 16 vCPUs (AMD EPYC).", "r²SCAN single point (44 atoms, 80 k-points, spin-polarised): 69 s on 16 vCPUs (AMD EPYC).", "Together these used 29 vCPU-minutes."]}}